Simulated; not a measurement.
{"formula": "SrZnAsF", "space_group": "P4/nmm", "property": "point defect", "of": {"defect": "As vacancy"}, "method": {"name": "r²SCAN supercell at one k-point, searched from several starting structures in PBEsol, corrected for its size, and set against HSE06's band edges", "program": "VASP 6.6.1, with our DFT code for the band edges and the permittivity, and pydefect 0.10.1 for the correction", "known_error": "Seven anion vacancies' levels were 0.6 eV from measured ones on average; formation energies were 0.5 eV off for Schottky and Frenkel pairs, nearly all in halides, and a like calculation of neutral oxygen vacancies was 0.8 eV off."}, "notes": ["Charges from +3 to +1 were calculated, in a supercell of 64 atoms whose images lie 11.6 Å apart. There, at one mean-value k-point, away from Γ, VASP relaxed six defect structures with PBEsol, and then, with r²SCAN, the best at each charge that the defect held. A relaxation stops, often at its first step in the second functional, once it is predicted to gain under 4 meV more in the first or 8 meV in the second, and that gain is counted. One that runs out of steps may have up to 50 meV left. The size correction (after Kumagai and Oba) uses a static permittivity of 13.1 to 17.0 by axis.", "F₂ is taken as no richer than at 1000 K and 1 bar, and all else is at 0 K."], "caution": "Some of these results are doubtful; see the notes after them.", "structure": {"origin_choice": 2, "cell": {"a": 4.099, "c": 9.124}, "sites": [["Sr", "2c", 0.25, 0.25, 0.3468], ["Zn", "2a", 0.75, 0.25, 0], ["As", "2c", 0.25, 0.25, 0.8318], ["F", "2b", 0.75, 0.25, 0.5]], "relaxed_in": "r²SCAN", "starting_structure": "a calculated one from the Materials Project"}, "values": {"host_band_gap_eV": 1.5, "stable_charges": null, "transition_levels": [{"charges": "+1/0", "above_valence_band_eV": null, "below_conduction_band_eV": null}], "formation_energy_with_fermi_level_at_valence_band_top_eV": {"+1": 0.42, "0": 1.91}, "formation_energy_with_fermi_level_in_mid_gap_eV": 1.17, "growth_for_these_energies": {"favours_the_defect": "most", "chemical_potentials_from_elements_at_0_K_eV": {"As": -1.17}, "in_equilibrium_with": ["solid SrF₂ from the Materials Project", "solid Sr₄Zn₅₁ from the Materials Project", "solid Sr₂ZnAs₂ (structure by analogy)"]}, "opposite_growth": {"chemical_potentials_from_elements_at_0_K_eV": {"As": 0.0}, "in_equilibrium_with": ["elemental As"], "adds_to_formation_energy_eV": 1.17}}, "ground_state": {"method": "r²SCAN", "program": "our DFT code", "energy_above_hull_meV_per_atom": 0, "magnetic_order": "none"}, "notes_on_the_results": {"notes": ["Aligned by the mean electrostatic potential, HSE06's valence-band top lies 0.22 eV below r²SCAN's, and its conduction-band bottom 0.21 eV above r²SCAN's, whose gap is 1.07 eV with the supercell's settings. Unless it is said below, a deep level stays put while those edges move, so its depth changes by that edge's shift.", "The level (+1/0) is shallow: no supercell had that charge, and a hydrogen-like model with a calculated band mass of 0.25 free-electron masses binds it by roughly 0.014 eV.", "At a charge of +1, its 4 nearest Zn (at first 2.56 Å away) move about 0.15 Å inwards.", "No run was made at a charge of 0, so a deeper state there isn't ruled out. No run was made at a negative charge, since the search stops where PBEsol shows no level of the defect's own for more electrons, so such a state isn't ruled out.", "A separate search, for the crystal's doping limits, found this defect lower, with a formation energy at the valence-band top of 2.95 eV at a charge of −1, 4.19 eV at −2 and 5.77 eV at −3. So which charges are stable isn't settled, nor is any level or energy that this undercuts.", "These numbers aren't settled, and are only for information. The charges that came out stable are +1 and 0. Counted from the valence-band top, the runs put the level (+1/0) at 1.49 eV.", "The remaining notes are on the crystal's structure and ground state.", "At its size, the gap in r²SCAN is typically 20 to 40% too narrow, by our tests, and can be under half the real one."]}, "run_times": {"this_property": ["Our DFT code, r²SCAN single point (8 atoms, 64 k-points): 6 s on 4 vCPUs (AMD EPYC).", "Our DFT code, HSE06 single point (8 atoms, 147 k-points): 24 s on 16 vCPUs (AMD EPYC).", "Our DFT code, r²SCAN single point with band energies (8 atoms, 128 k-points, bands at 4 k-points): 12 s on 4 vCPUs (Intel Xeon).", "Our DFT code, r²SCAN DFPT Γ-point phonons, permittivity and Born charges with their ground state (8 atoms, 144 k-points, 1,152-point k-mesh for the density and further k-points of its own for the field's response): 74 s on 16 vCPUs (AMD EPYC).", "pydefect, finite-size charge corrections, 7 runs: 2 to 4 s each on 4 vCPUs, summing to 16 s.", "Its runs, timed or not, include those on the perfect crystal, and any on an element, but not those behind its hull of competing phases."]}}